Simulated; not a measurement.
{"formula": "Ba2MgZn3Si4", "space_group": "P-4m2", "property": "optical response and colour of a metal", "method": {"name": "r²SCAN", "program": "dft", "known_error": "In our tests on 21 metals, its reflectance near 633 nm missed the measured one by 4 percentage points in the median, but by 19 to 28 in copper, TiN and AuAl₂, and in an earlier test by 38 in VN."}, "notes": ["The spectrum is that of independent particles, without local fields or spin–orbit coupling. The free electrons' damping isn't calculated, but taken as 0.1 eV. The transitions between bands are smeared by 0.1 eV, and their lifetimes, which would smooth peaks and dips, are left out.", "A reflectance is a flat surface's at normal incidence, and the colour is that of its mirror reflection in daylight. They and ε are means over polarisations. The film is free-standing and has that mean ε, and the sunlight is AM1.5G. The sphere is far smaller than the wavelength, and a value for a range is a mean over photon energy.", "The lowest plasmon is taken as the first energy at which ε₁ rises through zero with an ε₂ under 2, or under 5 if that zero is sharp. The strongest peak of energy loss can lie far higher. Over 8 eV ε₁ often grazes zero, so the plasmon can be many eV wide, and another zero could have counted. Its energy hasn't been tested against measurement."], "values": {"unscreened_plasma_energy_of_free_electrons_eV": 4.32, "least_unscreened_plasma_energy_over_polarisations_eV": 1.39, "polarisation_of_plasmon_and_onset": "across c", "lowest_plasmon_eV": 12.49, "interband_onset_eV": null, "reflectance_percent": {"450 nm": 53, "550 nm": 47, "633 nm": 45, "650 nm": 45}, "permittivity_at_633_nm": {"ε1": 9.4, "ε2": 17}, "interband_ε2": {"0.5 eV": 39, "0.75 eV": 16, "1 eV": 11, "1.25 eV": 8.8, "1.5 eV": 11, "2 eV": 16, "3 eV": 20, "5 eV": 7.2}, "colour_CIELAB": {"L*": 74, "a*": 0, "b*": -6, "C*": 6}, "sunlight_absorbed_by_an_opaque_piece_percent": 48, "daylight_through_a_10_nm_film_percent": 24, "width_of_hyperbolic_range_eV": 0.33, "absorption_of_a_small_sphere_in_water_um2_per_um3": {"400 to 700 nm": 11, "700 to 1350 nm": 7.0}, "mean_interband_ε2_from_800_to_2500_nm": 14}, "structure": {"cell": {"a": 4.446, "c": 10.802}, "sites": [["Ba", "2g", 0, 0.5, 0.2558], ["Mg", "1a", 0, 0, 0], ["Zn", "1b", 0.5, 0.5, 0], ["Zn", "2g", 0, 0.5, 0.6255], ["Si", "1c", 0.5, 0.5, 0.5], ["Si", "1d", 0, 0, 0.5], ["Si", "2g", 0, 0.5, 0.862]], "relaxed_in": "r²SCAN", "starting_structure": "a calculated one from the Alexandria database"}, "ground_state": {"method": "r²SCAN", "program": "dft", "energy_above_hull_meV_per_atom": 53, "magnetic_order": "none"}, "notes_on_the_results": {"notes": ["The free electrons' plasma energy is 4.32 eV (5.2 across c and 1.4 along c). The plasmon is given for light polarised across c, where the crystal conducts best. That polarisation's ε₁ first rises through zero at 1.42 eV, but with an ε₂ of 10 that is too damped to count as a plasmon. The lowest zero that is sharp, or has little loss, is the plasmon at 12.49 eV.", "Up to 8 eV, the mean ε₂ of the transitions between bands has local peaks of 41 at 0.5 eV and 22 at 2.7 eV. For light polarised across c, the ε₂ of the transitions between bands is already over 1 at 0.3 eV, the lowest energy that is looked at, so no onset is given. A clear window, in which it stays under 1 just above the plasmon, is looked for only where the plasmon lies under 5 eV.", "At 633 nm, by axis, ε is 5.8 + 13i across c and 17 + 24i along c. Depending on the polarisation, it reflects 42% across c and 52% along c, a contrast of 10 points.", "Between 0.5 and 5 eV, a small sphere of it in water absorbs with its most prominent peak at 1.39 eV, where its cross-section for each volume is 9.7 μm² per μm³ and ε is −0.96 + 10i for the polarisation that absorbs most. By 5 eV that cross-section has risen further, to 70. The sphere's plasmon needs ε₁ near −3.5 and a small ε₂.", "From 0.76 eV to 1.09 eV the crystal is hyperbolic: ε₁ is negative for one polarisation and positive for another, and in both larger in size than ε₂. The loss matters least at 0.86 eV, where ε is −28 + 20i across c and 13 + 9.2i along c. Its lower end is set by the positive ε₁, and just beyond it ε is 11 + 11i along c. Its upper end is set by the negative ε₁, and just beyond it ε is −12 + 12i across c."]}, "run_times": {"this_property": ["r²SCAN single point with independent-particle optics (10 atoms, 294 k-points, 147-point k-mesh for the optics, 113 bands, k·p interpolation between the k-points): 79 s on 4 vCPUs (AMD EPYC)."]}}